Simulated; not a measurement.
{"formula": "LaMnN2", "space_group": "Pmmn", "property": "surface energy and band edges", "of": {"face": "(1 0 1)", "termination": "La, with MnN at 0.79 Å beneath it as cut"}, "method": {"name": "r²SCAN on a slab, with HSE06 for the band edges that are marked so", "program": "dft", "known_error": "Magnets with a gap are untested, and on ten faces of other crystals ionisation energies were on average 0.8 eV too low in r²SCAN and 0.4 eV off in HSE06, and up to 1.7 and 1.1 too low."}, "notes": ["The slab was started in the crystal's magnetic order, and no other was tried at the face.", "The moments are sizes, for each element's outermost atoms, however deep those lie. Each is within a sphere whose radius is about 0.4 of its atom's shortest bond, so a change in that bond at the face changes the value by that alone.", "The slab's atoms weren't shaken in DFT, so any distortion that orders the orbitals at the face may have been missed. In our tests with a U on six faces whose ions have a choice of orbitals, shaking lowered two surface energies, by 12 and 23%.", "The slab is bare and stoichiometric. A learned potential (PET-OMat) chose its cut and starting positions, from which r²SCAN relaxed it, with its middle held. A reconstruction may have been missed.", "The remaining notes are on the crystal's structure and ground state.", "r²SCAN can choose the wrong magnetic order, or give one to a crystal that really has none."], "caution": "Some of these results are doubtful; see the notes after them.", "values": {"surface_energy_J_per_m2": 1.21, "ionisation_energy_eV": 1.78, "electron_affinity_eV": 1.31, "ionisation_energy_hse06_eV": 2.09, "electron_affinity_hse06_eV": 0.94, "gap_at_face_eV": 0.47, "tensile_surface_stress_averaged_over_directions_N_per_m": 2.6, "outer_atoms_move_out_from_slab_middle_A": {"La": -0.09}, "moment_within_spheres_of_topmost_atoms_μB": {"Mn": 2.92}, "their_moment_within_spheres_in_the_crystal_μB": {"Mn": 2.93}}, "structure": {"origin_choice": 2, "cell": {"a": 3.547, "b": 3.896, "c": 7.774}, "sites": [["La", "2a", 0.25, 0.25, 0.1693], ["Mn", "2a", 0.25, 0.25, 0.5868], ["N", "2a", 0.25, 0.25, 0.8485], ["N", "2b", 0.25, 0.75, 0.5649]], "relaxed_in": "r²SCAN", "starting_structure": "a calculated one, made by putting other elements into a structure from the Materials Project or the Crystallography Open Database and relaxing it with the learned potential PET-OMat", "slab": {"atoms": 96, "thickness_A": 19.4, "surface_cell": {"a": 7.79, "b": 9.39, "gamma": 65.5}}}, "ground_state": {"method": "r²SCAN", "program": "dft", "energy_above_hull_meV_per_atom": 0, "magnetic_order": "antiferromagnetic"}, "notes_on_the_results": {"notes": ["The ionisation energy lies outside the usual range, so it may be wrong.", "The cut breaks 18.0 La–N (2.64 to 2.72 Å) and 6.0 Mn–N (2.13 Å) bonds per nm², besides 18.0 La–Mn (3.25 Å), 12.0 La–La (3.55 to 3.72 Å) and 6.0 Mn–Mn (2.96 Å) contacts, for the two new faces together.", "The remaining notes are on the crystal's structure and ground state.", "Without a U, the gap in r²SCAN of a compound with moments on an open d shell can be several times too narrow."]}, "run_times": {"this_property": ["The learned potential PET-OMat, first guess at the structure, which DFT may not use (16 atoms): 11 s on 4 vCPUs (AMD EPYC).", "The learned potential PET-OMat, screening and relaxations of candidate slabs, 4 runs (at most 96 atoms): from 32 s (1 face) to 6.0 min (12 faces) on 16 vCPUs (AMD EPYC), summing to 8.1 min.", "r²SCAN relaxation in a fixed cell, 6 runs (spin-polarised, cell with vacuum): from 36 s (48 atoms, 9 k-points, 7 steps) to 2.5 min (96 atoms, 9 k-points, 8 steps) on 16 vCPUs, summing to 8.6 min.", "r²SCAN single point, 12 runs (spin-polarised): from 8 s (16 atoms, 180 k-points) to 4.0 min (80 atoms, 16 k-points, cell with vacuum) on 16 vCPUs, summing to 11 min.", "r²SCAN single point with band energies, 4 runs (spin-polarised): from 15 s (16 atoms, 108 k-points, bands at 1 k-point) to 6.3 min (96 atoms, 12 k-points, bands at 17 k-points, cell with vacuum) on 16 vCPUs, summing to 10 min.", "r²SCAN single point with band energies (16 atoms, 32 k-points, bands at 1 k-point, spin-polarised): 18 s on 4 vCPUs (Intel Xeon).", "HSE06 single point with band energies (16 atoms, 32 k-points, bands at 4 k-points, spin-polarised): 30 s on 16 vCPUs (AMD EPYC).", "HSE06 single point, 3 runs (spin-polarised, cell with vacuum): from 3.5 min (48 atoms, 9 k-points) to 11 min (64 atoms, 6 k-points) on 16 vCPUs, summing to 20 min.", "Together these used 16 vCPU-hours.", "These runs were for 3 cuts of its faces together."]}}